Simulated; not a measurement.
{"formula": "BaNi2As2", "space_group": "I4/mmm", "property": "band gap", "method": {"name": "HSE06, without phonons or spin–orbit coupling", "program": "dft", "known_error": "In our tests HSE06 closed several narrow gaps, of up to 0.3 eV, and an optical one of 0.75 eV. A zero can also be false where the real crystal has a lower symmetry."}, "values": {"band_gap_eV": 0.0}, "measured": ["Measured: band gap 0 eV (metallic, no gap)."], "structure": {"cell": {"a": 4.089, "c": 12}, "sites": [["Ba", "2a", 0, 0, 0], ["Ni", "4d", 0, 0.5, 0.25], ["As", "4e", 0, 0, 0.3444]], "relaxed_in": "r²SCAN", "starting_structure": "a calculated one from the Materials Project"}, "ground_state": {"method": "r²SCAN", "program": "dft", "energy_above_hull_meV_per_atom": 0, "band_gap_eV": 0.0, "magnetic_order": "none"}, "notes_on_the_results": {"notes": ["The remaining notes are on the crystal's structure and ground state.", "The crystal's relaxation began in space group C2/m with 5 atoms in the primitive cell, and ended within 0.03 Å of the higher symmetry of space group I4/mmm."]}, "run_times": {"this_property": ["HSE06 single point with band energies (5 atoms, 147 k-points, bands at 7 k-points): 55 s on 16 vCPUs (Intel Xeon)."]}}